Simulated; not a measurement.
{"conductor": "Cu (fcc)", "boundary": "Σ97 (940)[001] symmetric tilt boundary", "disorientation_deg": 42.1, "series": ["The resistance of grain boundaries in Cu (fcc): symmetric tilt about [001]", "The resistance of the Σ97 (940)[001] symmetric tilt boundary in cubic conductors"], "method": "Landauer transmission at zero bias between two semi-infinite perfect crystals, from plane-wave PAW DFT in our DFT code, in r²SCAN, PBEsol and LAK (the meta-GGA of Lebeda, Aschebrock and Kümmel), all on one structure. The junction's potential comes from a slab of 278 atoms, with about 15 Å or more of each crystal, k-points that span 38 Å or more, a Gaussian smearing of 0.1 eV and no search for lower electronic states. Each crystal's potential comes from a bulk run of its own. The plane waves fade out smoothly around 450 eV in r²SCAN, 360 eV in PBEsol and 570 eV in LAK. The conductance per area, G, is averaged over the electrons' energies at 300 K, with the atoms at rest, and is summed over 536 inequivalent k-points in r²SCAN, which the program refined. With G₁ and G₂ the perfect crystals' ballistic conductances, the specific resistance is 1/G − (1/G₁ + 1/G₂)/2, a formula that takes the arriving electrons' directions to be randomised. 1 fΩ m² is 10⁻¹⁵ Ω m². In r²SCAN, PBEsol and LAK we left out the program's second self-consistent run, at 300 K and on refined k-points.", "structure_found_by": "The clean boundary is flat, ordered and at 0 K. 1,354 trials on interatomic potentials, ranked by the learned potential PET-MAD, proposed its forms. r²SCAN relaxed the best in a periodic bicrystal, whose boundaries are about 14 Å apart, and this is the lowest that ended soundly, or the simplest that ties with it. It was then set between two perfect crystals at r²SCAN's lattice, which were held at the offset of that bicrystal's grains, and r²SCAN relaxed the 21 Å between them again, in a slab with about 7 Å or more of each.", "tests": "On 15 ordered grain boundaries in 11 conductors, 25 Å of each crystal in the slab changed the resistance by at most 0.5%. Relaxing a region about 10 Å thicker around each of those boundaries changed its resistance by at most 2%. As a second code, SIESTA with TBtrans repeated 200 of our smaller ordered boundaries in PBEsol, on the same structures and by the same formula. Of those, 95 had a guest, and 183 were drawn at random. It gave no result on 2 more. Our DFT code's whole resistance differed from SIESTA's by a median 1.3%, and by at most 20%.", "lab_check": "This method missed its lab check. As a share of what measured polycrystals show for each boundary crossed, which is itself uncertain by up to twofold, the median resistance of clean coincidence boundaries was about 90% in Al, 20% in Cu and 20% in Ni. Against less certain measurements it was about 50% in Au and 80% in Mo. Aluminium's coherent twin resisted 9 times as much as in its one measurement, in each of two programs. Earlier studies by this method missed too, as real boundaries in bulk metals resisted more than the calculated ones.", "results": {"r²SCAN": {"specific_resistance_fOhm_m2": 0.149, "conductance_per_fOhm_m2": 0.9853, "perfect_crystal's_ballistic_conductance_per_fOhm_m2": 1.16, "percent_of_channels_reflected": 14.7, "program's_estimate_of_the_k_sum's_error_in_the_conductance_percent": 0.4}, "PBEsol": {"specific_resistance_fOhm_m2": 0.147, "conductance_per_fOhm_m2": 0.989, "perfect_crystal's_ballistic_conductance_per_fOhm_m2": 1.16, "percent_of_channels_reflected": 14.6, "program's_estimate_of_the_k_sum's_error_in_the_conductance_percent": 0.4}, "LAK": {"specific_resistance_fOhm_m2": 0.153, "conductance_per_fOhm_m2": 0.9792, "perfect_crystal's_ballistic_conductance_per_fOhm_m2": 1.15, "percent_of_channels_reflected": 15.0, "program's_estimate_of_the_k_sum's_error_in_the_conductance_percent": 0.5}}, "range_across_methods_as_percent_of_their_mean": 3.8, "resistivity_that_one_such_boundary_across_a_line_every_10_nm_would_add_uOhm_cm": {"r²SCAN": 1.49, "PBEsol": 1.47, "LAK": 1.53}, "the_boundary": {"about": "In r²SCAN, for the clean boundary in the periodic bicrystal. A bond joins atoms within 3.05 Å. An atom is disturbed if its neighbours lie, as a root mean square, over a tenth of the shortest bond from their places in either grain.", "lattice_constants_A": [3.576, 3.576, 3.576], "energy_J_m2": 1.062, "excess_volume_A3_per_A2": 0.32, "repeat's_area_A2": 63.0, "the_boundary's_plane_is": "a mirror", "disturbed_atoms_per_nm2": 31.8, "net_bonds_missing_per_nm2": 14.3, "shortest_distances_A": {"bicrystal": {"Cu–Cu": 2.25}, "bulk": {"Cu–Cu": 2.53}}}, "its_electrons": {"method": "r²SCAN", "percent_reflected_at_0.15_eV_below_the_Fermi_level_at_it_and_0.15_eV_above": [14, 15, 16], "least_and_most_Bader_charge_e": {"between_the_crystals": {"Cu": [-0.13, 0.13]}, "in_the_lower_crystal": {"Cu": 0.0}}}, "structure": {"repeat_in_the_plane_A": [[3.5757, 0.0, 0.0], [1.7878, 17.6081, 0.0]], "lower_crystal": {"fills_the_heights_below_A": 4.152, "vectors_A": [[-3.5757, 0.0, 0.0], [1.7878, -17.6081, 0.0], [-1.7878, 3.9936, 0.1815]], "atoms_A": [["Cu", 2.682, 15.611, 7.147]]}, "atoms_between_A": [["Cu", 0.894, 4.547, 4.233], ["Cu", 2.682, 8.531, 4.424], ["Cu", 4.47, 12.525, 4.605], ["Cu", 2.682, 16.515, 4.784], ["Cu", 2.682, 2.911, 4.953], ["Cu", 0.894, 6.899, 5.157], ["Cu", 2.682, 10.89, 5.335], ["Cu", 4.47, 14.879, 5.523], ["Cu", 0.894, 1.274, 5.687], ["Cu", 2.682, 5.274, 5.876], ["Cu", 4.47, 9.255, 6.063], ["Cu", 2.682, 13.245, 6.25], ["Cu", 4.47, 17.244, 6.411], ["Cu", 0.894, 3.648, 6.578], ["Cu", 2.682, 7.622, 6.796], ["Cu", 4.47, 11.613, 6.971], ["Cu", 2.682, 15.602, 7.149], ["Cu", 2.682, 2.011, 7.299], ["Cu", 0.894, 5.994, 7.533], ["Cu", 2.682, 9.981, 7.696], ["Cu", 4.47, 13.959, 7.896], ["Cu", 0.894, 0.368, 8.034], ["Cu", 2.682, 4.375, 8.232], ["Cu", 0.894, 8.344, 8.429], ["Cu", 2.682, 12.326, 8.622], ["Cu", 4.47, 16.334, 8.761], ["Cu", 0.894, 2.758, 8.912], ["Cu", 2.682, 6.713, 9.179], ["Cu", 4.47, 10.703, 9.338], ["Cu", 2.682, 14.676, 9.511], ["Cu", 2.682, 1.108, 9.634], ["Cu", 0.894, 5.094, 9.913], ["Cu", 2.682, 9.085, 10.043], ["Cu", 4.47, 13.032, 10.281], ["Cu", 2.682, 17.055, 10.38], ["Cu", 2.682, 3.493, 10.59], ["Cu", 0.894, 7.442, 10.806], ["Cu", 2.682, 11.422, 11.001], ["Cu", 4.47, 15.41, 11.091], ["Cu", 0.894, 1.874, 11.205], ["Cu", 2.682, 5.809, 11.598], ["Cu", 4.47, 9.822, 11.729], ["Cu", 2.682, 13.735, 11.894], ["Cu", 2.682, 0.134, 11.945], ["Cu", 0.894, 4.199, 12.297], ["Cu", 2.682, 8.243, 12.349], ["Cu", 4.47, 12.145, 12.761], ["Cu", 2.682, 16.118, 12.804], ["Cu", 2.682, 2.556, 12.919], ["Cu", 0.894, 6.495, 13.172], ["Cu", 2.682, 10.538, 13.312], ["Cu", 4.47, 14.528, 13.342], ["Cu", 0.894, 0.875, 13.352], ["Cu", 2.682, 7.368, 14.475], ["Cu", 0.894, 3.121, 14.475], ["Cu", 4.47, 16.943, 14.475], ["Cu", 2.682, 12.974, 14.475], ["Cu", 4.47, 9.095, 14.475], ["Cu", 2.682, 4.882, 14.475], ["Cu", 0.894, 0.875, 15.599], ["Cu", 4.47, 14.528, 15.609], ["Cu", 2.682, 10.538, 15.639], ["Cu", 0.894, 6.495, 15.779], ["Cu", 2.682, 2.556, 16.032], ["Cu", 2.682, 16.118, 16.147], ["Cu", 4.47, 12.145, 16.189], ["Cu", 2.682, 8.243, 16.601], ["Cu", 0.894, 4.199, 16.653], ["Cu", 2.682, 0.134, 17.006], ["Cu", 2.682, 13.735, 17.057], ["Cu", 4.47, 9.822, 17.222], ["Cu", 2.682, 5.809, 17.352], ["Cu", 0.894, 1.874, 17.746], ["Cu", 4.47, 15.41, 17.859], ["Cu", 2.682, 11.422, 17.949], ["Cu", 0.894, 7.442, 18.145], ["Cu", 2.682, 3.493, 18.361], ["Cu", 2.682, 17.055, 18.57], ["Cu", 4.47, 13.032, 18.67], ["Cu", 2.682, 9.085, 18.907], ["Cu", 0.894, 5.094, 19.037], ["Cu", 2.682, 1.108, 19.317], ["Cu", 2.682, 14.676, 19.439], ["Cu", 4.47, 10.703, 19.613], ["Cu", 2.682, 6.713, 19.772], ["Cu", 0.894, 2.758, 20.039], ["Cu", 4.47, 16.334, 20.19], ["Cu", 2.682, 12.326, 20.329], ["Cu", 0.894, 8.344, 20.522], ["Cu", 2.682, 4.375, 20.719], ["Cu", 0.894, 0.368, 20.917], ["Cu", 4.47, 13.959, 21.054], ["Cu", 2.682, 9.981, 21.255], ["Cu", 0.894, 5.994, 21.418], ["Cu", 2.682, 2.011, 21.652], ["Cu", 2.682, 15.602, 21.802], ["Cu", 4.47, 11.613, 21.98], ["Cu", 2.682, 7.622, 22.155], ["Cu", 0.894, 3.648, 22.373], ["Cu", 4.47, 17.244, 22.539], ["Cu", 2.682, 13.245, 22.701], ["Cu", 4.47, 9.255, 22.887], ["Cu", 2.682, 5.274, 23.075], ["Cu", 0.894, 1.274, 23.264], ["Cu", 4.47, 14.879, 23.428], ["Cu", 2.682, 10.89, 23.616], ["Cu", 0.894, 6.899, 23.793], ["Cu", 2.682, 2.911, 23.998], ["Cu", 2.682, 16.515, 24.166], ["Cu", 4.47, 12.525, 24.346], ["Cu", 2.682, 8.531, 24.526], ["Cu", 0.894, 4.547, 24.718]], "upper_crystal": {"fills_the_heights_above_A": 24.799, "vectors_A": [[3.5757, 0.0, 0.0], [-1.7878, 17.6081, 0.0], [1.7878, -3.9936, 0.1815]], "atoms_A": [["Cu", 2.682, 1.997, 21.622]]}}, "run_times": ["r²SCAN relaxation between two leads, in our DFT code (190 atoms): 162 s on 32 vCPUs (AMD EPYC).", "r²SCAN transmission in our DFT code (278 atoms): 3,249 s on 32 vCPUs (AMD EPYC).", "PBEsol transmission in our DFT code (278 atoms): 4,593 s on 32 vCPUs (Intel Xeon).", "LAK transmission in our DFT code, in which at least one calculation stopped for want of memory (278 atoms): 802 s on 32 vCPUs (AMD EPYC).", "LAK transmission in our DFT code (278 atoms): 297 s on one H100."]}